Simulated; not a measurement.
{"series": "Permittivity and gap: perovskite SrTiO₃ with 4 Ba for Sr in 8 formula units, with its cations in a quasi-random order, as a (110) film under biaxial strain", "what_changes": "the strain", "about": "These values are gathered from the members' own records, and the series may have further members that aren't given here. A pair of members is compared in the methods that have both. The methods disagree on it if two put it in opposite orders, each by more than any stated margin, and it's otherwise too close to tell if one is within that margin. Signs are counted likewise. A percentage is null where the mean size is within the margin. Agreement between methods doesn't show that they're right.", "quantities": [{"quantity": "1000 over the static permittivity normal to the film", "methods_and_checks": ["DFT in VASP at 0 K, in small ordered cells, from structures that the learned potential PET-MAD proposed. Each functional has its own relaxations. A ferroelectric cell's permittivity is that of one frozen domain. So a dopant or strain that makes it more polar can lower it here, and yet raise it at room temperature, by bringing the Curie point nearer. No such permittivity has a check against measurements. Of the checks against measurements that bear on such cells, r²SCAN+rVV10 passed 2 and missed 4, as the members' records say. It missed the check of changes with doping and alloying. A doped cell is one arrangement in one shape of cell, either of which can decide the sign of a change. Undoped SrTiO₃ is slightly ferroelectric here in r²SCAN+rVV10 and PBEsol, but not in the LDA, so a change that undoes this can raise its permittivity. The real crystal isn't polar even when cold, because of its ions' quantum motion, which is left out here."], "members": [{"member": "−2%", "note": "As the cell repeats, its added Ba atoms form an endless network of sites under 4 Å apart. By formal charges, its ions' shifts give a polarisation in µC/cm² of 16.5 in r²SCAN+rVV10, 18 in PBEsol and 12.8 in the LDA. Its own record lists a doubt.", "r²SCAN+rVV10": 13.7, "PBEsol": 14.3, "LDA": 7.3}, {"member": "0%", "note": "As the cell repeats, its added Ba atoms form an endless network of sites under 4 Å apart. By formal charges, its ions' shifts give a polarisation in µC/cm² of 18.2 in r²SCAN+rVV10, 18.9 in PBEsol and 12.6 in the LDA. Its own record lists a doubt.", "r²SCAN+rVV10": 12.3, "PBEsol": 11.7, "LDA": 5.4}, {"member": "+2%", "note": "As the cell repeats, its added Ba atoms form an endless network of sites under 4 Å apart. By formal charges, its ions' shifts give a polarisation in µC/cm² of 26.1 in r²SCAN+rVV10, 26.9 in PBEsol and 22.3 in the LDA. Its own record lists a doubt.", "r²SCAN+rVV10": 14.1, "PBEsol": 13.1, "LDA": 7.5}], "agreement": {"margin": 0.3, "all methods": {"on_each_member's_sign": {"agree": 3, "disagree": 0}, "on_each_pair's_order": {"agree": 2, "disagree": 1}}, "PBEsol against r²SCAN+rVV10": {"on_each_member's_sign": {"agree": 3, "disagree": 0}, "on_each_pair's_order": {"agree": 2, "disagree": 1}, "mean_difference": -0.333, "mean_absolute_difference_as_percent_of_the_mean_size": 5.5, "mean_absolute_difference_in_changes_between_members_as_percent_of_their_mean_size": 88.9}, "LDA against r²SCAN+rVV10": {"on_each_member's_sign": {"agree": 3, "disagree": 0}, "on_each_pair's_order": {"agree": 2, "disagree": 0, "too_close_to_tell": 1}, "mean_difference": -6.63, "mean_absolute_difference_as_percent_of_the_mean_size": 49.6, "mean_absolute_difference_in_changes_between_members_as_percent_of_their_mean_size": 27.8}}}, {"quantity": "1000 over the mean static permittivity", "methods_and_checks": ["DFT in VASP at 0 K, in small ordered cells, from structures that the learned potential PET-MAD proposed. Each functional has its own relaxations. A ferroelectric cell's permittivity is that of one frozen domain. So a dopant or strain that makes it more polar can lower it here, and yet raise it at room temperature, by bringing the Curie point nearer. No such permittivity has a check against measurements. Of the checks against measurements that bear on such cells, r²SCAN+rVV10 passed 2 and missed 4, as the members' records say. It missed the check of changes with doping and alloying. A doped cell is one arrangement in one shape of cell, either of which can decide the sign of a change. Undoped SrTiO₃ is slightly ferroelectric here in r²SCAN+rVV10 and PBEsol, but not in the LDA, so a change that undoes this can raise its permittivity. The real crystal isn't polar even when cold, because of its ions' quantum motion, which is left out here."], "members": [{"member": "−2%", "note": "As the cell repeats, its added Ba atoms form an endless network of sites under 4 Å apart. By formal charges, its ions' shifts give a polarisation in µC/cm² of 16.5 in r²SCAN+rVV10, 18 in PBEsol and 12.8 in the LDA. Its own record lists a doubt.", "r²SCAN+rVV10": 10.5, "PBEsol": 10.4, "LDA": 8.1}, {"member": "0%", "note": "As the cell repeats, its added Ba atoms form an endless network of sites under 4 Å apart. By formal charges, its ions' shifts give a polarisation in µC/cm² of 18.2 in r²SCAN+rVV10, 18.9 in PBEsol and 12.6 in the LDA. Its own record lists a doubt.", "r²SCAN+rVV10": 9.5, "PBEsol": 9.2, "LDA": 4.4}, {"member": "+2%", "note": "As the cell repeats, its added Ba atoms form an endless network of sites under 4 Å apart. By formal charges, its ions' shifts give a polarisation in µC/cm² of 26.1 in r²SCAN+rVV10, 26.9 in PBEsol and 22.3 in the LDA. Its own record lists a doubt.", "r²SCAN+rVV10": 16.5, "PBEsol": 15.0, "LDA": 8.5}], "agreement": {"margin": 0.3, "all methods": {"on_each_member's_sign": {"agree": 3, "disagree": 0}, "on_each_pair's_order": {"agree": 3, "disagree": 0}}, "PBEsol against r²SCAN+rVV10": {"on_each_member's_sign": {"agree": 3, "disagree": 0}, "on_each_pair's_order": {"agree": 3, "disagree": 0}, "mean_difference": -0.633, "mean_absolute_difference_as_percent_of_the_mean_size": 5.2, "mean_absolute_difference_in_changes_between_members_as_percent_of_their_mean_size": 20.0}, "LDA against r²SCAN+rVV10": {"on_each_member's_sign": {"agree": 3, "disagree": 0}, "on_each_pair's_order": {"agree": 3, "disagree": 0}, "mean_difference": -5.17, "mean_absolute_difference_as_percent_of_the_mean_size": 42.5, "mean_absolute_difference_in_changes_between_members_as_percent_of_their_mean_size": 80.0}}}, {"quantity": "the permittivity between fields of ±1 MV/cm normal to the film", "methods_and_checks": ["DFT in VASP at 0 K, in small ordered cells, from structures that the learned potential PET-MAD proposed. Each functional has its own relaxations. Of the checks against measurements that bear on such cells, r²SCAN+rVV10 passed none and missed 1, as the members' records say. A doped cell is one arrangement in one shape of cell, either of which can decide the sign of a change."], "members": [{"member": "−2%", "note": "As the cell repeats, its added Ba atoms form an endless network of sites under 4 Å apart. The field switches it in every functional. Its own record lists a doubt.", "r²SCAN+rVV10": 355.0, "PBEsol": 373.0, "LDA": 320.0}, {"member": "0%", "note": "As the cell repeats, its added Ba atoms form an endless network of sites under 4 Å apart. The field switches it in every functional. Its own record lists a doubt.", "r²SCAN+rVV10": 332.0, "PBEsol": 341.0, "LDA": 293.0}, {"member": "+2%", "note": "As the cell repeats, its added Ba atoms form an endless network of sites under 4 Å apart. The field switches it in the LDA. Its own record lists a doubt.", "r²SCAN+rVV10": 80.1, "PBEsol": 88.8, "LDA": 256.0}], "agreement": {"margin": 9.6, "all methods": {"on_each_member's_sign": {"agree": 3, "disagree": 0}, "on_each_pair's_order": {"agree": 3, "disagree": 0}}, "PBEsol against r²SCAN+rVV10": {"on_each_member's_sign": {"agree": 3, "disagree": 0}, "on_each_pair's_order": {"agree": 3, "disagree": 0}, "mean_difference": 11.9, "mean_absolute_difference_as_percent_of_the_mean_size": 4.7, "mean_absolute_difference_in_changes_between_members_as_percent_of_their_mean_size": 3.4}, "LDA against r²SCAN+rVV10": {"on_each_member's_sign": {"agree": 3, "disagree": 0}, "on_each_pair's_order": {"agree": 3, "disagree": 0}, "mean_difference": 34.0, "mean_absolute_difference_as_percent_of_the_mean_size": 32.6, "mean_absolute_difference_in_changes_between_members_as_percent_of_their_mean_size": 78.2}}}, {"quantity": "the gap, in eV", "methods_and_checks": ["DFT in VASP at 0 K, in small ordered cells, from structures that the learned potential PET-MAD proposed. Each functional has its own relaxations, but for the hybrids and any G₀W₀, which are on the r²SCAN+rVV10 structures. Of the checks against measurements that bear on such cells, HSE06 passed 1 and missed none, as the members' records say. A doped cell is one arrangement in one shape of cell, either of which can decide the sign of a change."], "members": [{"member": "−2%", "note": "As the cell repeats, its added Ba atoms form an endless network of sites under 4 Å apart. Its own record lists a doubt.", "r²SCAN+rVV10": 2.35, "PBEsol": 1.95, "LDA": 1.85, "HSE06": 3.45, "dielectric-dependent hybrid": 3.39}, {"member": "0%", "note": "As the cell repeats, its added Ba atoms form an endless network of sites under 4 Å apart. Its own record lists a doubt.", "r²SCAN+rVV10": 2.52, "PBEsol": 2.12, "LDA": 1.95, "HSE06": 3.63, "dielectric-dependent hybrid": 3.59}, {"member": "+2%", "note": "As the cell repeats, its added Ba atoms form an endless network of sites under 4 Å apart. Its own record lists a doubt.", "r²SCAN+rVV10": 2.63, "PBEsol": 2.23, "LDA": 2.0, "HSE06": 3.75, "dielectric-dependent hybrid": 3.79}], "agreement": {"margin": 0.02, "all methods": {"on_each_member's_sign": {"agree": 3, "disagree": 0}, "on_each_pair's_order": {"agree": 3, "disagree": 0}}, "PBEsol against r²SCAN+rVV10": {"on_each_member's_sign": {"agree": 3, "disagree": 0}, "on_each_pair's_order": {"agree": 3, "disagree": 0}, "mean_difference": -0.4, "mean_absolute_difference_as_percent_of_the_mean_size": 16.0, "mean_absolute_difference_in_changes_between_members_as_percent_of_their_mean_size": 0.0}, "LDA against r²SCAN+rVV10": {"on_each_member's_sign": {"agree": 3, "disagree": 0}, "on_each_pair's_order": {"agree": 3, "disagree": 0}, "mean_difference": -0.567, "mean_absolute_difference_as_percent_of_the_mean_size": 22.7, "mean_absolute_difference_in_changes_between_members_as_percent_of_their_mean_size": 46.4}, "HSE06 against r²SCAN+rVV10": {"on_each_member's_sign": {"agree": 3, "disagree": 0}, "on_each_pair's_order": {"agree": 3, "disagree": 0}, "mean_difference": 1.11, "mean_absolute_difference_as_percent_of_the_mean_size": 44.4, "mean_absolute_difference_in_changes_between_members_as_percent_of_their_mean_size": 7.1}, "dielectric-dependent hybrid against r²SCAN+rVV10": {"on_each_member's_sign": {"agree": 3, "disagree": 0}, "on_each_pair's_order": {"agree": 3, "disagree": 0}, "mean_difference": 1.09, "mean_absolute_difference_as_percent_of_the_mean_size": 43.6, "mean_absolute_difference_in_changes_between_members_as_percent_of_their_mean_size": 42.9}}}]}